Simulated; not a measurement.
{"material": "amorphous Ta₅₂Bi₃₅Ge₁₃ oxide", "nominal_atomic_percent": {"Bi": 11.35, "Ge": 4.21, "O": 67.59, "Ta": 16.86}, "how_its_cells_were_made": "The learned potential PET-MAD-S 1.6 cooled 6 melts of about 99 atoms (starting temperature 4000 to 4500 K) at 88 to 99 K/ps, with its pressure corrected to DFT's, to 45% of their starting temperature, and then to 300 K in a few ps. VASP, in r²SCAN+rVV10 without spin, then relaxed each glass's atoms and volume at 0 K. Springs kept the hot anions from pairing. So fast a quench leaves more disorder than a real glass has, and the composition may really crystallise or unmix.", "cell": "Number 3 of 6. One cell's values scatter about the glass's.", "atoms_in_the_cell": {"Bi": 12, "Ge": 4, "O": 66, "Ta": 16}, "structure": {"method": "A learned potential's quench, last relaxed in r²SCAN+rVV10 by our DFT code.", "cubic_cell_side_angstrom": 11.341, "positions_angstrom": {"Bi": [[2.66, 2.07, 4.31], [4.69, 10.46, 9.06], [6.06, 1.7, 4.72], [9.33, 7.08, 2.79], [8.91, 4.46, 6.02], [1.3, 2.39, 10.72], [7.58, 6.69, 8.74], [3.52, 4.9, 1.65], [10.86, 9.89, 5.24], [3.47, 5.77, 9.38], [2.12, 8.39, 3.29], [10.79, 0.41, 2.11]], "Ge": [[3.66, 5.23, 5.17], [9.16, 3.98, 10.28], [6.22, 4.21, 0.05], [1.02, 9.17, 0.34]], "O": [[5.92, 2.45, 11.33], [0.09, 3.23, 7.2], [0.45, 9.74, 10.17], [1.86, 4.28, 8.92], [6.56, 2.79, 7.53], [0.25, 5.89, 6.77], [0.01, 4.15, 4.67], [7.43, 4.75, 10.27], [0.19, 7.94, 4.23], [0.48, 5.73, 2.76], [0.39, 6.28, 9.69], [5.31, 9.18, 10.68], [0.12, 7.68, 0.76], [1.1, 2.19, 2.84], [0.54, 3.96, 0.92], [3.31, 2.82, 0.88], [8.55, 2.95, 0.56], [4.88, 6.0, 4.14], [4.49, 1.9, 3.04], [2.74, 4.15, 4.07], [11.32, 0.74, 5.72], [7.41, 1.57, 2.79], [6.59, 4.3, 1.77], [7.08, 0.38, 9.65], [4.97, 9.51, 6.77], [8.42, 2.38, 9.64], [2.87, 9.37, 9.12], [5.6, 6.14, 8.65], [4.8, 5.2, 11.28], [9.47, 4.9, 8.62], [9.0, 2.29, 6.74], [4.31, 0.48, 5.22], [4.49, 7.49, 1.88], [4.18, 8.83, 4.24], [7.17, 8.67, 7.94], [0.04, 1.01, 0.28], [3.86, 10.86, 1.75], [10.89, 3.4, 9.86], [8.71, 0.15, 0.96], [6.81, 10.92, 4.34], [6.15, 9.3, 2.23], [9.44, 0.33, 8.1], [0.27, 9.33, 7.2], [8.88, 9.61, 6.01], [9.86, 2.45, 2.81], [0.82, 9.99, 1.86], [9.81, 5.36, 11.31], [2.6, 10.84, 7.1], [1.92, 10.0, 4.64], [0.77, 0.74, 8.58], [6.21, 0.25, 0.94], [7.21, 5.42, 6.95], [2.24, 5.71, 0.18], [7.25, 6.81, 2.81], [3.88, 5.65, 6.87], [8.86, 9.73, 2.91], [6.83, 0.11, 6.91], [2.72, 8.76, 0.41], [4.48, 3.89, 8.89], [9.7, 6.38, 4.78], [6.65, 8.22, 5.04], [9.44, 4.8, 2.55], [3.81, 0.59, 10.67], [2.27, 6.53, 4.87], [4.76, 3.71, 5.71], [7.64, 3.75, 4.41]], "Ta": [[3.64, 10.18, 5.64], [0.37, 6.07, 4.85], [5.71, 7.58, 3.53], [5.47, 4.42, 7.42], [10.79, 1.47, 7.29], [0.28, 5.9, 0.16], [7.08, 9.56, 6.33], [1.3, 10.22, 8.46], [7.78, 1.33, 8.02], [7.63, 1.3, 11.23], [4.43, 1.23, 0.96], [8.09, 3.42, 2.6], [0.15, 4.79, 8.36], [7.4, 10.76, 2.56], [4.5, 9.2, 0.99], [11.28, 3.77, 2.78]]}}, "density": {"method": "The volume that VASP's r²SCAN+rVV10 gave after the learned potential's quench.", "known_error": "It was 4% from the measured density (root mean square) in 45 oxide glasses and dense films.", "g_per_cm3": 7.68}, "thermal_conductivity": {"method": "Calculated by the harmonic theory of Allen and Feldman, in r²SCAN+rVV10 without spin, by our plane-wave PAW DFT code. That relaxed the cell's atoms again at its volume, to 0.003 eV/Å, and found its force constants by perturbation theory, at 500 eV and Γ. They were interpolated to 4×4×4 wavevectors, with the long-ranged forces of the Born charges. A mode's diffusivity sums its couplings to the others by the heat flux, and we gave that sum's delta function a Gaussian's standard deviation of 1 meV, which is four spacings of the lower half of the modes. The modes have Bose–Einstein statistics, and the structure is frozen at every temperature. Anharmonicity, the long free paths of sound waves, any electrons' heat and a film's interfaces are left out.", "known_error": "It usually reads low, and it failed its check on films. For about 55 bulk oxide glasses at room temperature, it gave a median 0.8 of the measured value, and 0.65 to 1.1 for eight in ten. About a quarter of those were measured as diffusivities, which we multiplied by our own heat capacities. For 19 oxide and nitride films the median was 0.8 too, but that range was 0.5 to 1.6, and it predicted the changes between one laboratory's films no better than assuming none. In–Zn and In–Ga–Zn oxides read 0.45 to 0.75, and no oxide of Hf or Zr could be checked. Other temperatures are nearly unchecked, and the cold values can be much lower still, as Si₃N₄'s was at 100 K.", "at_300_k_w_per_m_k": 0.551, "along_x_y_and_z_at_300_k_w_per_m_k": [0.6, 0.494, 0.56], "by_temperature_w_per_m_k": {"100 K": 0.292, "150 K": 0.387, "200 K": 0.459, "250 K": 0.512, "300 K": 0.551, "400 K": 0.602, "500 K": 0.631, "600 K": 0.649}}, "dielectric_response": {"method": "Perturbation theory in r²SCAN+rVV10 by our DFT code, on a shifted 2×2×2 mesh, with the ions' part from the harmonic modes at Γ. One soft mode can dominate that part in a cell.", "known_error": "These weren't themselves checked against measurements. In 356 oxide cells both constants were a median 2% above those of a method in VASP, whose static constant erred by about 25% against measured oxides. That one was 1.6 to 1.8 times too high for five of nine films with much La or Zr, and only 0.4 to 0.6 of the four highest measured constants, those of Nb₂O₅, SrTa₂O₆, LaLuO₃ and a bismuth borate.", "electronic_dielectric_constant": 4.45, "static_dielectric_constant": 25.8, "mean_born_charges_e": {"Bi": 4.36, "Ge": 4.0, "O": -2.46, "Ta": 5.87}}, "run_times": ["r²SCAN+rVV10 relaxation, perturbation theory with a field and Allen–Feldman sums in our DFT code (98 atoms): 651 s on 16 vCPUs (AMD EPYC)."]}